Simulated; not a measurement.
{"material": "amorphous Ge₃₀Sb₁₇S₂₈Se₂₅", "family": "selector and phase-change alloys", "design": {"base": "Se", "second": "Ge", "second_percent": 30, "third": "Sb", "third_percent": 17, "fourth": "S", "fourth_percent": 28}, "nominal_atomic_percent": {"Ge": 30.0, "S": 28.0, "Sb": 17.0, "Se": 25.0}, "method": "One cell of this glass, which learned potentials quenched from the melt and DFT then relaxed. One cell's values scatter about the glass's. The melts were cooled under a load, which was chosen to bring six trial glasses near their measured densities. So fast a quench leaves more disorder than a real glass has, and the composition may really crystallise or unmix. VASP then calculated the cells in r²SCAN+rVV10 at one k-point, without spin. A cell counts as relaxed if no force is over 0.15 eV/Å. A learned potential proposes how the ions follow a strain or a field, and directions in which it slides are pinned. That can leave one cell's modulus a fifth too high. The moduli are Voigt's averages, an upper bound. Neighbours are counted within 0.4 Å of the sum of their covalent radii but not across four-membered rings, and their means are over the atoms. The mean bond length averages each kind of bond's median. The formation energy is from the elements' crystals and molecules, whose runs had their own cutoff and k-meshes, with no correction. The electrons' responses are plain r²SCAN's. The spectrum is of independent electrons on a finer mesh, with the empty bands raised by HSE06's shift. Tauc's line is fitted where α is 100,000 to 400,000 per cm. The index is at 1550 nm, from that spectrum alone. The index leaves out the defects' absorption, below the Tauc gap or under 0.25 eV in r²SCAN. A nearly gapless cell's index can be a fifth from the others'.", "check_against_measurements": {"summary": "Against measurements on chalcogenide films and glasses, this method's mean error, and its root-mean-square error in a change, were: density 3% low and 4% (32 cases, and 1 with no value); Young's modulus 14% low and 20% (32 cases); index 7% high and 11% (18 cases); dielectric constant κ 4% high and 24% (8 cases, and 2 with no value); Tauc gap 22% low and 29% (27 cases). Over amorphous materials of all sorts, they were 1% high and 2% for 50 bond lengths, and 1% high and 13% for 53 coordination numbers. Between like materials the Tauc gap did no better than predicting no change. There were too few cases to judge dielectric constant κ. No formation energy or thermal conductivity was compared.", "properties": {"density": {"bar": "met", "least_change_taken_as_resolved": "10%"}, "Young's modulus": {"bar": "missed, with an error in a change of 20%, against a bar of 13% and 44% for predicting no change", "least_change_taken_as_resolved": "22%"}, "refractive index": {"bar": "missed, with an error in a change of 11%, against a bar of 3.5% and 22% for predicting no change", "least_change_taken_as_resolved": "13%"}, "mean bond length": {"bar": "missed, with an error in a change of 2.7% among films, against a bar of 2% and 22% for predicting no change", "least_change_taken_as_resolved": "4%"}, "mean coordination number": {"bar": "missed, with an error in a change of 13% (15% among films), against a bar of 10% and 69% for predicting no change", "least_change_taken_as_resolved": "17%"}}, "failed": {"Tauc gap, between like materials": "an error in a change of 29%, against a bar of 9% and 24% for predicting no change"}}, "atoms_in_the_cell": {"Ge": 29, "S": 27, "Sb": 16, "Se": 24}, "density_g_per_cm3": 4.253, "youngs_modulus_gpa": 22.565, "mean_coordination": 2.75, "mean_bond_length_angstrom": 2.443, "formation_energy_ev_per_atom": -0.168, "static_dielectric_constant": 14.628, "refractive_index": 3.018, "tauc_gap_ev": 1.215, "bulk_modulus_gpa": 17.427, "shear_modulus_gpa": 8.786, "electronic_dielectric_constant": 8.592, "hse06_gap_between_levels_at_gamma_ev": 1.034, "failures": [], "structure_from_the_learned_potential": {"cubic_cell_side_angstrom": 13.823, "positions_angstrom": {"Ge": [[0.518, 11.046, 2.217], [13.034, 11.255, 5.761], [2.126, 0.966, 4.326], [5.841, 2.262, 12.044], [12.797, 2.859, 2.508], [3.166, 6.328, 13.687], [10.722, 7.299, 11.705], [5.054, 6.523, 5.024], [1.897, 6.825, 10.659], [9.279, 3.648, 5.169], [0.53, 3.129, 8.107], [7.603, 4.14, 9.66], [11.345, 4.334, 3.985], [12.244, 0.075, 9.92], [1.044, 13.796, 7.56], [4.055, 8.837, 6.969], [13.421, 0.401, 13.205], [6.948, 9.922, 5.624], [6.509, 12.924, 10.659], [2.548, 1.175, 13.043], [0.377, 4.056, 5.799], [6.614, 4.771, 7.402], [4.114, 9.095, 2.874], [9.324, 10.282, 0.311], [10.718, 9.758, 12.126], [0.807, 6.985, 2.866], [7.942, 10.434, 9.169], [2.914, 4.407, 3.272], [12.594, 6.289, 13.023]], "S": [[7.6, 11.783, 0.246], [1.179, 4.864, 1.941], [7.386, 1.01, 3.325], [6.544, 9.34, 10.488], [4.457, 2.087, 13.788], [5.088, 10.762, 6.469], [12.674, 5.617, 5.285], [10.743, 11.215, 1.805], [11.208, 12.397, 5.214], [8.128, 6.376, 9.784], [2.407, 4.953, 5.381], [2.436, 8.092, 1.368], [7.206, 12.429, 8.573], [3.55, 2.323, 3.111], [3.472, 7.841, 11.811], [0.932, 2.049, 0.443], [0.065, 2.208, 4.473], [1.165, 12.297, 5.927], [2.69, 5.854, 8.783], [7.818, 1.759, 12.963], [9.92, 0.964, 9.994], [3.193, 8.132, 4.939], [0.024, 13.234, 2.319], [11.91, 4.315, 13.798], [2.74, 11.21, 2.985], [11.242, 0.922, 0.03], [2.425, 9.744, 8.2]], "Sb": [[9.861, 3.252, 10.918], [7.065, 0.714, 5.744], [10.462, 6.712, 9.054], [0.581, 8.277, 7.573], [8.786, 13.44, 12.035], [1.968, 1.663, 10.473], [5.02, 6.833, 8.683], [5.6, 10.282, 0.088], [8.447, 6.709, 13.036], [11.52, 0.39, 2.379], [4.263, 12.511, 1.404], [7.274, 3.45, 3.421], [9.619, 4.601, 0.927], [4.753, 10.987, 11.198], [0.528, 9.68, 13.663], [10.139, 10.445, 4.075]], "Se": [[12.546, 11.212, 12.489], [12.479, 10.038, 7.671], [2.503, 1.723, 6.923], [5.731, 3.194, 5.686], [8.475, 8.345, 1.27], [6.808, 8.107, 4.163], [13.76, 8.01, 10.076], [12.792, 7.848, 1.068], [4.763, 5.776, 2.663], [10.266, 6.135, 2.869], [13.448, 9.692, 4.023], [2.677, 12.591, 13.211], [10.019, 11.035, 10.213], [12.753, 1.113, 7.617], [8.492, 9.149, 7.271], [11.336, 4.296, 9.004], [5.849, 4.497, 11.314], [1.673, 13.014, 9.713], [8.595, 5.628, 6.342], [13.233, 2.01, 11.177], [9.259, 1.705, 6.587], [5.346, 1.09, 10.066], [1.014, 5.354, 12.362], [7.818, 11.696, 4.306]]}}, "structure_relaxed_by_dft": {"cubic_cell_side_angstrom": 13.857, "positions_angstrom": {"Ge": [[0.38, 11.314, 2.292], [13.082, 11.187, 5.885], [2.003, 1.047, 4.31], [5.861, 2.249, 12.063], [12.968, 3.071, 2.378], [3.402, 5.385, 13.283], [10.754, 7.326, 12.025], [4.992, 6.626, 5.0], [2.12, 6.309, 10.454], [9.265, 3.635, 5.112], [0.68, 3.201, 8.083], [7.668, 4.139, 9.678], [11.336, 4.313, 3.905], [12.271, 13.834, 9.858], [1.031, 13.834, 7.599], [4.061, 9.012, 6.899], [13.41, 0.282, 13.398], [6.938, 9.985, 5.621], [6.452, 12.895, 10.83], [2.55, 1.231, 13.039], [0.346, 4.091, 5.747], [6.727, 4.842, 7.423], [3.999, 9.615, 3.132], [9.386, 10.37, 0.366], [10.683, 9.795, 12.15], [1.059, 7.235, 2.621], [7.826, 10.346, 9.348], [2.93, 4.514, 2.995], [12.908, 6.41, 12.945]], "S": [[7.626, 11.859, 0.327], [1.551, 5.226, 1.339], [7.16, 0.953, 3.516], [6.644, 9.309, 10.921], [4.476, 2.105, 13.818], [5.038, 10.935, 6.277], [12.514, 5.524, 5.44], [10.815, 11.333, 1.834], [11.24, 12.323, 5.373], [8.169, 6.365, 9.888], [2.234, 5.118, 5.032], [2.713, 8.536, 1.494], [6.966, 12.279, 8.713], [3.441, 2.379, 3.02], [3.273, 7.417, 11.968], [0.933, 2.058, 0.426], [13.8, 2.236, 4.51], [1.13, 12.344, 5.963], [3.032, 5.814, 8.443], [7.823, 1.715, 13.004], [9.915, 0.932, 10.046], [3.102, 8.252, 4.977], [13.692, 13.501, 2.467], [11.879, 4.491, 13.72], [2.583, 11.648, 3.115], [11.214, 0.961, 0.024], [2.467, 9.682, 8.305]], "Sb": [[9.899, 3.212, 11.023], [6.936, 0.853, 5.943], [10.568, 6.771, 9.364], [0.689, 8.151, 7.56], [8.82, 13.447, 12.1], [1.932, 1.692, 10.479], [5.242, 7.014, 8.473], [5.627, 10.342, 0.357], [8.36, 6.782, 13.128], [11.402, 0.748, 2.451], [4.211, 12.687, 1.476], [7.166, 3.407, 3.427], [9.637, 4.637, 0.863], [4.756, 10.907, 11.496], [0.62, 9.855, 13.813], [10.243, 10.448, 4.069]], "Se": [[12.635, 11.118, 12.312], [12.601, 9.898, 7.786], [2.526, 1.721, 6.929], [5.661, 3.307, 5.732], [8.49, 8.434, 1.326], [6.774, 8.174, 4.153], [0.067, 7.466, 9.994], [12.91, 8.067, 1.074], [4.889, 5.82, 2.66], [10.227, 6.166, 2.845], [13.502, 9.746, 4.044], [2.674, 12.661, 13.267], [9.946, 11.046, 10.197], [12.825, 1.224, 7.644], [8.132, 8.954, 7.436], [11.4, 4.319, 9.213], [5.882, 4.479, 11.328], [1.545, 12.962, 9.714], [8.655, 5.634, 6.307], [13.227, 1.804, 11.255], [9.228, 1.766, 6.629], [5.297, 1.027, 10.133], [1.604, 4.412, 11.767], [7.942, 11.734, 4.395]]}}, "run_times": ["melt and quench on a learned NEP in LAMMPS, and an anneal on PET-MAD-S 1.6, 6 runs (96 to 104 atoms): 1,085 to 1,301 s each on 4 vCPUs (AMD EPYC).", "r²SCAN+rVV10 relaxation in VASP, 6 runs (96 to 104 atoms): 708 to 1,517 s each on 16 vCPUs (AMD EPYC, Intel Xeon).", "r²SCAN response to a field in VASP, 4 runs (96 to 104 atoms): 1,126 to 3,085 s each on 16 vCPUs (AMD EPYC, Intel Xeon).", "r²SCAN+rVV10 force constants in VASP, 4 runs (96 to 104 atoms): 558 to 1,362 s each on 16 vCPUs (AMD EPYC, Intel Xeon).", "r²SCAN+rVV10 elastic constants in VASP, 6 runs (96 to 104 atoms): 685 to 1,375 s each on 16 vCPUs (AMD EPYC, Intel Xeon).", "HSE06 levels in VASP, 4 runs (96 to 104 atoms): 151 to 314 s each on 16 vCPUs (AMD EPYC, Intel Xeon).", "r²SCAN optical spectrum in VASP, 4 runs (96 to 104 atoms): 531 to 1,177 s each on 16 vCPUs (AMD EPYC)."]}